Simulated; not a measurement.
{"formula": "MnCl2·H2O", "space_group": "Pnma", "property": "vacancy", "of": {"defect": "H vacancy", "site": ["H", "4c", 0.4478, 0.25, 0.1496], "charge": 0}, "method": {"name": "r²SCAN+U+rVV10 (U = 1.7 eV on Mn) supercell, relaxed in a fixed cell", "program": "dft"}, "notes": ["It is in an antiferromagnetic supercell of 96 atoms that repeats every 11.6 Å.", "In the compound the chemical potential of H is at most its element's, and wherever it is lower, the vacancy costs less by as much.", "Only the neutral defect was calculated, though in a crystal with a gap a charged one may cost less.", "An element's sites are numbered in the order in which the structure lists them.", "The remaining notes are on the crystal's structure and ground state.", "In our tests on five chlorides and bromides, the gap in r²SCAN with a U was up to 1.5 eV too narrow.", "r²SCAN+U+rVV10 can choose the wrong magnetic order, or give one to a crystal that really has none."], "caution": "The crystal's structure or ground state is in some doubt; see the notes after the results.", "values": {"formation_energy_with_its_atom_put_in_its_element_eV": 2.29, "element_as": "H₂ molecules", "change_of_net_moment_muB": 1.0}, "structure": {"cell": {"a": 8.958, "b": 3.669, "c": 11.35}, "sites": [["Mn", "4c", 0.1835, 0.25, 0.0193], ["O", "4c", 0.3399, 0.25, 0.1572], ["H", "4c", 0.3136, 0.25, 0.2403], ["H", "4c", 0.4478, 0.25, 0.1496], ["Cl", "4c", 0.1855, 0.25, 0.4085], ["Cl", "4c", 0.4657, 0.25, 0.6287]], "relaxed_in": "r²SCAN+U+rVV10 (U = 1.7 eV on Mn)", "starting_structure": "a measured one, of the deuterated compound, from the Crystallography Open Database"}, "ground_state": {"method": "r²SCAN+U+rVV10", "program": "dft", "energy_above_hull_meV_per_atom": 0, "magnetic_order": "antiferromagnetic", "kind_of_order_is_decided_in_this_method": false}, "notes_on_the_results": {"notes": ["Of the sites that DFT relaxed, the cheapest is H2.", "Relaxing moves the nearest atom, O, by 0.17 Å outwards. The only distance that shortens by 0.4 Å or more, to under 3.6 Å, is H–Mn, from 2.77 to 2.34 Å.", "The crystal's gap in r²SCAN+U+rVV10 is 4.13 eV, and the vacancy leaves 1.0 empty states in it, about 1.3 eV above the valence band, and 3.0 empty states in it, about 3.6 eV above the valence band. Further empty levels lie down to about 0.2 eV under the conduction band.", "If H's charge in the crystal is +1, as was assumed, its vacancy leaves one hole. A U can hold it on single atoms, so relaxations were started with it on chosen atoms, and with none chosen. In the lowest, it goes mainly to 1 Mn at 2.8 Å from the empty site. The moment within that atom's sphere is 3.3 μB, against 4.2 in the crystal. Every start ended in that state. No start put a hole on an anion. Other placements may be lower.", "A learned potential (PET-OMat) gave DFT its first guesses, and found no other low minimum by pushing the atoms around this vacancy. Also relaxed: H1, at the same energy (its largest move is H's 0.50 Å and its tightest new contact is H–Mn at 2.36 Å).", "The remaining notes are on the crystal's structure and ground state.", "The magnetic order is undecided, since the lowest states are too close to rank with confidence.", "The gap depends on the order: in r²SCAN+U+rVV10 and on the same k-points, another state, with a net moment of 5.0 μB per formula unit, has a gap that is 0.05 eV narrower."]}, "run_times": {"this_property": ["The learned potential PET-OMat, relaxations of a supercell with a vacancy (95 atoms, 2 defect positions): 5.0 min on 16 vCPUs (AMD EPYC).", "r²SCAN+U+rVV10 relaxation in a fixed cell, 7 runs (9 k-points, spin-polarised): from 19 min (96 atoms, 5 steps) to 39 min (95 atoms, 7 steps) on 16 vCPUs, summing to 3.5 h.", "r²SCAN+U+rVV10 single point, 4 runs (spin-polarised): from 29 s (24 atoms, 36 k-points) to 12 min (95 atoms, 16 k-points) on 16 vCPUs, summing to 25 min.", "Together these used 63 vCPU-hours.", "Its runs, timed or not, include those on the perfect crystal, but not any shared ones behind its element's energy."]}}